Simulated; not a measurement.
{"formula": "Rb2LiRhH6", "space_group": "P-3m1", "property": "relaxed structure and formation energy", "method": {"name": "r²SCAN", "program": "dft", "known_error": "On compounds other than oxides and halides in our tests, it missed measured formation enthalpies by 0.06 eV per atom and volumes by 1.6% on average. Its competing phases and elements may have used any of our builds. Put on one zero, their energies agreed within 0.13 meV per atom in nine of ten, but about one magnetic run in fifty ended in another state."}, "notes": ["A learned potential took the relaxation's first steps, and DFT finished it. No distortion of lower symmetry was looked for, except any that an order of spins or orbitals brings, so the crystal may be unstable against one.", "The hull is built from a list of measured and predicted phases of these elements, in the same method. Most of those were relaxed by a learned potential and then loosely by DFT, which in a few left the potential's cell as it was.", "In our tests the cohesive energies of 22 transition metals missed by 0.4 eV per atom on average, and a compound carries its elements' errors in proportion.", "The formation energy leaves out zero-point energy, which matters with so much hydrogen.", "The formation energy is relative to bcc Rb, bcc Li, fcc Rh and H₂ molecules.", "Our list of phases has no other structure of this formula, so none was compared.", "The gap in r²SCAN is typically 20 to 30% too narrow, by our tests."], "structure": {"cell": {"a": 5.965, "c": 4.9}, "sites": [["Rb", "2d", "1/3", "2/3", 0.2599], ["Li", "1a", 0, 0, 0], ["Rh", "1b", 0, 0, 0.5], ["H", "6i", 0.1315, 0.8685, 0.6986]], "relaxed_in": "r²SCAN", "before_relaxation": {"source": "a calculated one, made by putting other elements into a structure from the Materials Project or the Crystallography Open Database and relaxing it with the learned potential PET-OMat", "space_group": "P-3m1", "cell": {"a": 6.034, "c": 4.984}, "sites": [["Rb", "2d", "1/3", "2/3", 0.2773], ["Li", "1a", 0, 0, 0], ["Rh", "1b", 0, 0, 0.5], ["H", "6i", 0.1305, 0.8695, 0.6969]]}}, "values": {"formation_energy_eV_per_atom": -0.471, "energy_above_hull_meV_per_atom": 0, "cohesive_energy_eV_per_atom": 2.72, "band_gap_eV": 3.61, "gap_is_direct": false, "least_direct_gap_eV": 3.67, "density_g_per_cm3": 3.15, "volume_Å3_per_atom": 15.1, "magnetic_order": "none", "dimensions_of_bonding": 3, "is_polar": false, "nearest_neighbours_Å": {"Rh–H": 1.67, "Li–H": 2.01, "Rb–H": 2.99}, "neighbours": {"Rb": "12 H (3 at 2.99, 6 at 3.01 and 3 at 3.45 Å) [distorted RbH₁₂ anticuboctahedron]", "Li": "6 H at 2.01 Å", "Rh": "6 H at 1.67 Å [RhH₆ octahedron]", "H": "1 Rh at 1.67 Å, 1 Li at 2.01 Å and 4 Rb (1 at 2.99, 2 at 3.01 and 1 at 3.45 Å)"}, "shortest_distances_of_other_pairs_Å": {"Li–Rh": 2.45, "Rb–Rh": 3.64, "Rb–Li": 3.67}, "lowest_mixture_of_other_formulas": [{"formula": "Rb3RhH6", "space_group": "Fm-3m", "share_of_atoms": 0.667, "formation_energy_eV_per_atom": -0.393, "structure_is_from": "Alexandria"}, {"formula": "Li3RhH6", "space_group": "Pnma", "share_of_atoms": 0.333, "formation_energy_eV_per_atom": -0.474, "structure_is_from": "the Materials Project"}], "energy_above_that_mixture_meV_per_atom": -51}, "notes_on_the_results": {"notes": ["Through its 6 H, Li shares faces with 2 Rh. Through its 6 H, Rh shares faces with 2 Li. That count leaves out Rb.", "The relaxed crystal is itself among the listed phases, one from Alexandria.", "No moments survive from a start with parallel spins.", "The band gap is indirect, from Γ to L. The least direct gap lies at L."]}, "run_times": {"relaxation_and_ground_state": ["r²SCAN single point, 2 runs (10 atoms): 8 s (80 k-points, spin-polarised) and 8 s (384 k-points) on 4 vCPUs (AMD EPYC).", "r²SCAN relaxation (10 atoms, 80 k-points, 4 steps): 6 s on 4 vCPUs (AMD EPYC).", "r²SCAN single point with band energies, 3 runs (10 atoms, 80 k-points): from 5 s (bands at 24 k-points) to 7 s (bands at 68 k-points) on 4 vCPUs (AMD EPYC), summing to 18 s.", "Together these used 2.7 vCPU-minutes."]}}